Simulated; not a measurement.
{"formula": "La3Pd7Au2", "space_group": "R-3m", "property": "electric field gradients and quadrupole couplings", "method": {"name": "r²SCAN", "program": "our DFT code", "known_error": "These runs use's own PAW data, which differ from the ground state's."}, "notes": ["The gradients are for atoms at rest. Vzz is the tensor's principal value of largest size. A coupling is the size of eQVzz/h, for the isotope's tabulated quadrupole moment Q (Stone, IAEA, INDC(NDS)-0833, 2021). A site's number counts its element's sites in the structure's order.", "Spin–orbit coupling is left out, which can move the gradients at and beside Au. In our tests it moved some heavy elements' by next to nothing, and Bi's in Bi₂Se₃ by over half."], "caution": "Some of these results are doubtful; see the notes after them.", "values": {"sites": {"La1": {"Vzz_1e21_V_per_m2": 16.5, "asymmetry": 0.0, "isotope": "139La", "quadrupole_coupling_size_MHz": 82.4, "highest_NQR_line_MHz": 17.6}, "La2": {"Vzz_1e21_V_per_m2": 1.58, "asymmetry": 0.0, "isotope": "139La", "quadrupole_coupling_size_MHz": 7.85, "highest_NQR_line_MHz": 1.68}, "Pd1": {"Vzz_1e21_V_per_m2": -11.2, "asymmetry": 0.0, "isotope": "105Pd", "quadrupole_coupling_size_MHz": 179, "highest_NQR_line_MHz": 53.7}, "Pd2": {"Vzz_1e21_V_per_m2": -11.2, "asymmetry": 0.76, "isotope": "105Pd", "quadrupole_coupling_size_MHz": 179, "highest_NQR_line_MHz": 49.3}, "Au": {"Vzz_1e21_V_per_m2": -28.0, "asymmetry": 0.0, "Vzz_axis": "along c", "isotope": "197Au", "quadrupole_coupling_size_MHz": 370, "highest_NQR_line_MHz": 185}}}, "structure": {"cell": {"a": 5.502, "c": 27.059}, "sites": [["La", "3a", 0, 0, 0], ["La", "6c", 0, 0, 0.1382], ["Pd", "3b", 0, 0, 0.5], ["Pd", "18h", 0.1653, 0.8347, 0.2484], ["Au", "6c", 0, 0, 0.3334]], "relaxed_in": "r²SCAN", "starting_structure": "a calculated one from the Alexandria database"}, "ground_state": {"method": "r²SCAN", "program": "our DFT code", "energy_above_hull_meV_per_atom": 47, "magnetic_order": "none"}, "notes_on_the_results": {"notes": ["By Löwdin's projections in our DFT code, Au's d orbitals hold 9.65 electrons, and dxy + dx²−y² − (dxz + dyz)/2 − dz² is +0.01, with z along the axis of Vzz. These counts move charge from anions to cations, so they compare only between sites with like neighbours, and to about 0.03 electron. A positive imbalance makes Vzz more positive, but uneven p orbitals, which aren't counted, often outweigh it.", "The gradient at Pd1 and Pd2 is what is left of large parts that cancel. In our repeats of gradients over 0.3 × 10²¹ V/m² that passed our other checks, our DFT code's and VASP's sizes differed by over a quarter at 3 of 36 sites of Pd.", "The gradient at Au is less sure than the known error says. Those of linear gold(I) were 11 to 38% too small, and those of square-planar gold(III) up to 1.9 mm/s off, most of all where the measured one is near zero.", "At La1, La2, Pd1 and Pd2, a coarser mesh of k-points may change the gradient by up to a quarter, or by 0.04 × 10²¹ V/m² where it is small."]}, "run_times": {"this_property": ["Our DFT code, r²SCAN single point with electric field gradients (12 atoms, 864 k-points): 3.0 min on 4 vCPUs (Intel Xeon).", "Our DFT code, r²SCAN single point with electric field gradients on a coarser k-mesh as a check (12 atoms, 400 k-points): 1.7 min on 4 vCPUs (Intel Xeon).", "Our DFT code, r²SCAN single point (12 atoms, 400 k-points): 69 s on 4 vCPUs (Intel Xeon).", "Together these used 24 vCPU-minutes."]}}